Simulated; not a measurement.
{"formula": "K2NaScF6", "space_group": "Fm-3m", "property": "infrared spectrum", "method": {"name": "r²SCAN, from the harmonic vibrations at Γ and the Born charges", "program": "dft", "known_error": "In our tests of r²SCAN on 200 measured infrared and Raman lines of 41 crystals, half of the frequencies were within 1.6% and nine in ten within 7%, soft ones worst, but no intensity was compared with a measurement."}, "notes": ["By symmetry, the optical modes are A1g + Eg + 2T2g, seen in Raman spectra alone; 4T1u, seen in infrared spectra alone; and T1g + T2u, seen in neither.", "Only a few kinds of bond are examined in naming a mode's motion, so it may also stretch others.", "The lines are at their harmonic, transverse frequencies, and a negative one is imaginary. Stability away from Γ wasn't calculated. Intensities are areas, averaged over directions and for a mole of the formula as it's written. A relative one has the largest as 100, and is null where symmetry forbids the line. Only the main shares of the kinetic energy are given.", "The remaining notes are on the crystal's structure and ground state.", "The gap of a halide in r²SCAN is typically 25 to 35% too narrow, by our tests."], "caution": "Some of these results are doubtful; see the notes after them.", "structure": {"cell": {"a": 8.436}, "sites": [["K", "8c", 0.25, 0.25, 0.25], ["Na", "4a", 0, 0, 0], ["Sc", "4b", 0.5, 0.5, 0.5], ["F", "24e", 0.2622, 0, 0]], "relaxed_in": "r²SCAN", "starting_structure": "a measured one from the Crystallography Open Database"}, "values": {"infrared_active_lines": 4, "strongest_line_cm-1": null, "as_calculated_for_the_unstable_structure": {"strongest_line_cm-1": 498, "its_intensity_km_per_mol": 1426, "total_intensity_km_per_mol": 2317, "highest_polar_longitudinal_frequency_cm-1": 584, "lines": [{"frequency_cm-1": -66, "symmetry": "T1g", "relative_intensity": null, "raman_active": false, "kinetic_energy": "F 100%", "motion": "turns ScF₆ groups"}, {"frequency_cm-1": 85, "symmetry": "T1u", "relative_intensity": 35, "raman_active": false, "kinetic_energy": "K 66%, F 30%"}, {"frequency_cm-1": 91, "symmetry": "T2g", "relative_intensity": null, "raman_active": true, "kinetic_energy": "K 96%"}, {"frequency_cm-1": 119, "symmetry": "T2u", "relative_intensity": null, "raman_active": false, "kinetic_energy": "F 100%", "motion": "bends ScF₆ groups"}, {"frequency_cm-1": 217, "symmetry": "T1u", "relative_intensity": 27, "raman_active": false, "kinetic_energy": "F 45%, Na 40%", "motion": "bends ScF₆ groups"}, {"frequency_cm-1": 237, "symmetry": "T2g", "relative_intensity": null, "raman_active": true, "kinetic_energy": "F 96%", "motion": "bends ScF₆ groups"}, {"frequency_cm-1": 297, "symmetry": "T1u", "relative_intensity": 0, "raman_active": false, "kinetic_energy": "Na 50%, Sc 31%, F 19%"}, {"frequency_cm-1": 423, "symmetry": "Eg", "relative_intensity": null, "raman_active": true, "kinetic_energy": "F 100%", "motion": "stretches Sc–F antisymmetrically"}, {"frequency_cm-1": 498, "symmetry": "T1u", "relative_intensity": 100, "raman_active": false, "kinetic_energy": "F 62%, Sc 38%", "motion": "stretches Sc–F antisymmetrically"}, {"frequency_cm-1": 540, "symmetry": "A1g", "relative_intensity": null, "raman_active": true, "kinetic_energy": "F 100%", "motion": "stretches Sc–F symmetrically"}]}}, "ground_state": {"method": "r²SCAN", "program": "dft", "energy_above_hull_meV_per_atom": 0, "magnetic_order": "none"}, "notes_on_the_results": {"notes": ["No line or strength counts as a value, since the structure is unstable.", "The Born charges, as means over directions and each element's atoms, are 1.17 for K, 1.12 for Na, 3.26 for Sc and −1.12 for F. A line's dipole needn't follow from the mean Born charges, since their principal values run from −1.59 to −0.88 for F. A flat surface's strongest phonon polariton, at which the permittivity is −1, lies at 555 cm⁻¹.", "An imaginary frequency means that in r²SCAN the crystal would distort along that vibration. Moving the atoms along the vibration at 66i cm⁻¹ would lower the space group to I4/m, R-3 or C2/m, or further, depending on how its components are combined."]}, "run_times": {"this_property": ["r²SCAN DFPT Γ-point phonons, permittivity and Born charges with their ground state (10 atoms, 4×4×4 k-mesh, further k-points of its own for the field's response): 62 s on 4 vCPUs (Intel Xeon)."]}}